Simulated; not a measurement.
{"formula": "Zr5Al3", "space_group": "I4/mcm", "property": "surface energy and work function", "of": {"face": "(1 0 1)", "termination": "Zr, with Al at 0.41 Å beneath it as cut"}, "method": {"name": "r²SCAN on a slab", "program": "dft", "known_error": "In our r²SCAN tests on four faces of Fe and Ni, work functions were 0.25 to 1.0 eV too low, and Fe's mean surface energy matched measurement; other magnets' are untested."}, "notes": ["Those differ slightly, which adds to the error of any difference between the runs, and can by itself fail a check.", "The slab was started in the crystal's magnetic order, and no other was tried at the face.", "The surface stress is rough: in our test on one face of a metal, it went from 0.8 to 1.9 N/m with the mesh and the thickness.", "The moments are sizes, for each element's outermost atoms, however deep those lie. Each is within a sphere whose radius is about 0.4 of its atom's shortest bond, so a change in that bond at the face changes the value by that alone.", "The cut breaks 23.3 Zr–Al (2.90 to 3.13 Å), 21.9 Zr–Zr (2.68 to 3.66 Å) and 1.5 Al–Al (2.68 Å) bonds per nm², for the two new faces together.", "The slab is bare and stoichiometric. A learned potential (PET-OMat) chose its cut and starting positions, from which r²SCAN relaxed it. A reconstruction may have been missed, and no other thickness was tried.", "The remaining notes are on the crystal's structure and ground state.", "r²SCAN can give a metal moments that are too large, or that the real one lacks, and can choose the wrong order."], "caution": "The crystal's structure or ground state is in some doubt; see the notes after the results.", "values": {"surface_energy_J_per_m2": 1.79, "work_function_eV": 3.73, "tensile_surface_stress_averaged_over_directions_N_per_m": 0.8, "outer_atoms_move_out_from_slab_middle_A": {"Zr": -0.31}, "moment_within_spheres_of_topmost_atoms_μB": {"Zr": 0.47}, "their_moment_within_spheres_in_the_crystal_μB": {"Zr": 0.36}}, "measured": ["Measured on Zr5Al3 (phase not stated): work function 3 eV (1550 K, approximate)."], "structure": {"cell": {"a": 11.117, "c": 5.369}, "sites": [["Zr", "4b", 0, 0.5, 0.25], ["Zr", "16k", 0.0783, 0.2193, 0], ["Al", "4a", 0, 0, 0.25], ["Al", "8h", 0.1636, 0.6636, 0]], "relaxed_in": "r²SCAN", "starting_structure": "a calculated one from the Materials Project", "slab": {"atoms": 48, "thickness_A": 14.5, "surface_cell": {"a": 8.31, "b": 8.31, "gamma": 84.0}}}, "ground_state": {"method": "r²SCAN", "program": "dft", "energy_above_hull_meV_per_atom": 23, "magnetic_order": "ferromagnetic", "kind_of_order_is_decided_in_this_method": false}, "notes_on_the_results": {"notes": ["The remaining notes are on the crystal's structure and ground state.", "Learned potentials relaxed some other structures of this formula and put them higher, and DFT didn't calculate them, so one may still be lower.", "The magnetic order is undecided, since the lowest states are too close to rank with confidence."]}, "run_times": {"this_property": ["The learned potential PET-OMat, first guess at the structure, which DFT may not use (16 atoms): 10 s on 4 vCPUs (AMD EPYC).", "The learned potential PET-OMat, screening and relaxations of candidate slabs, 3 runs (at most 96 atoms): from 56 s (1 face) to 3.9 min (12 faces) on 16 vCPUs (AMD EPYC), summing to 6.3 min.", "r²SCAN relaxation in a fixed cell, 3 runs (spin-polarised, cell with vacuum): from 2.2 min (32 atoms, 28 k-points, 6 steps) to 5.0 min (48 atoms, 25 k-points, 7 steps) on 16 vCPUs (AMD EPYC), summing to 9.4 min.", "r²SCAN single point, 5 runs (spin-polarised): from 69 s (16 atoms, 686 k-points) to 6.1 min (48 atoms, 49 k-points, cell with vacuum) on 16 vCPUs (AMD EPYC), summing to 14 min.", "r²SCAN single point (32 atoms, 55 k-points, spin-polarised, cell with vacuum): 6.0 min on 16 vCPUs (AMD EPYC).", "Together these used 9.5 vCPU-hours.", "These runs were for 3 cuts of its faces together."]}}